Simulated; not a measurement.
{"formula": "Pt2B", "space_group": "P6_3/mmc", "property": "relaxed structure and ground state", "method": {"name": "r²SCAN", "program": "ABINIT 10.8.3", "in_general": "The crystal is relaxed with density functional theory in ABINIT, a plane-wave PAW code, using r²SCAN, a meta-GGA functional, with spin. DFT starts from a learned potential's guess (PET-MAD or PET-OMat) where that lies near the starting structure, and from the starting structure too where the guess goes far. A few collinear magnetic orders are tried wherever a moment survives, and the relaxation keeps the starting symmetry unless such an order lowers it. All this is at 0 K, for perfectly ordered crystals, without zero-point energy, spin–orbit coupling, a Hubbard U or long-range dispersion forces. ABINIT's PAW files are the JTH set, which was made with PBE."}, "structure": {"cell": {"a": 2.93, "c": 10.35}, "sites": [["Pt", "4f", "1/3", "2/3", 0.6159], ["B", "2c", "1/3", "2/3", 0.25]], "relaxed_in": "r²SCAN", "starting_structure": "a calculated one from the Materials Project", "before_relaxation": {"space_group": "P6_3/mmc", "cell": {"a": 2.928, "c": 10.357}, "sites": [["Pt", "4f", "1/3", "2/3", 0.6162], ["B", "2c", "1/3", "2/3", 0.25]]}}, "values": {"volume_Å3_per_atom": 12.83, "density_g_per_cm3": 17.31, "formation_energy_eV_per_atom": -0.195, "band_gap_eV": 0.0, "magnetic_order": "none"}, "notes_on_the_results": {"notes": ["Relaxed Pt₂B: space group P6_3/mmc, 6 atoms in the primitive cell, 12.83 Å³ per atom, 17.31 g/cm³", "Neighbours: Pt has 3 B at 2.19 Å and 10 Pt (1 at 2.78 and 9 at 2.93 Å). B has 6 Pt at 2.19 Å [BPt₆ trigonal prism].", "Formation energy: −0.195 eV per atom, from fcc Pt (space group Fm-3m) and α-rhombohedral B (space group R-3m).", "Magnetism: no moments. No lower state came from starting with parallel spins.", "Band gap (r²SCAN): none, so it is a metal. The density of states at the Fermi level, averaged over about 0.1 eV, is 0.62 per eV per atom."], "on_the_method": {"caveats": ["This is the hexagonal structure that was first published. A later study finds Pt₂B to be monoclinic."]}}, "run_times": {"this_calculation": ["ABINIT, r²SCAN single point, 4 runs (6 atoms): from 47 s (363 k-points, light settings) to 1.8 min (363 k-points, spin-polarised, light settings) on 16 vCPUs (AMD EPYC), summing to 5.5 min.", "The learned potential PET-OMat, finite-difference Hessian to precondition DFT's relaxation, 2 runs (6 atoms): 8 to 12 s each on 4 vCPUs (AMD EPYC).", "ABINIT, r²SCAN relaxation, 2 runs (6 atoms): 2.0 min (300 k-points, 3 steps) and 2.1 min (784 k-points, 2 steps) on 16 vCPUs (AMD EPYC).", "ABINIT, r²SCAN single point with band energies (6 atoms, 676 k-points, bands at 125 k-points): 96 s on 16 vCPUs (AMD EPYC).", "Together these used 3.0 vCPU-hours."]}}